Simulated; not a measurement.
{"formula": "C10H20I2Si2", "space_group": "P-1", "property": "relaxed structure and formation energy", "method": {"name": "r²SCAN+rVV10", "program": "dft", "known_error": "On molecular and organic crystals with hydrogen in our tests, none with a Hubbard U, it put 14 formation energies 0.1 eV per atom below their measured enthalpies, and made volumes 5% too small, on average. Its competing phases and elements may have used any of our builds. Put on one zero, their energies agreed within 0.13 meV per atom in nine of ten, but about one magnetic run in fifty ended in another state."}, "notes": ["The values with spin–orbit coupling rest on a further run, with no atom moved. All the others leave it out.", "The hull is built from a list of measured and predicted phases of these elements, in the same method. Most of those were relaxed by a learned potential and then loosely by DFT, which in a few left the potential's cell as it was.", "The formation energy leaves out zero-point energy, which matters with so much hydrogen.", "The cohesive energy is relative to free atoms, and not to free molecules.", "An organic compound can lie far above the hull and still keep, since its bonds change only over high barriers.", "The groups are judged by their atoms' distances, and leave out bonds to metals.", "A label such as Si1 counts that element's sites, in the structure's order.", "Our list of phases has no other structure of this formula, so none was compared.", "In a crystal of molecules, the gap in r²SCAN+rVV10 was typically 35 to 45% narrower than by G₀W₀ in our tests."], "values": {"formation_energy_eV_per_atom": -0.116, "energy_above_hull_meV_per_atom": 131, "cohesive_energy_eV_per_atom": 4.13, "band_gap_eV": 2.69, "gap_is_direct": false, "least_direct_gap_eV": 2.71, "density_g_per_cm3": 1.9, "volume_Å3_per_atom": 11.59, "magnetic_order": "none", "formation_energy_with_spin_orbit_eV_per_atom": -0.115, "band_gap_with_spin_orbit_eV": 2.65, "least_direct_gap_with_spin_orbit_eV": 2.66, "covalent_groups_of_non_metals_per_formula_unit": {"C10H20I2Si2": 1}, "dimensions_of_bonding": 0, "is_polar": false, "nearest_neighbours_Å": {"C–H": 1.09, "C–C": 1.34, "Si–C": 1.87, "C–I": 2.12}, "neighbours": {"Si1 and Si2": "4 C at 1.87 to 1.88 Å [SiC₄ tetrahedron]", "C1 and C10": "1 H at 1.09 Å and 2 C at 1.34 to 1.44 Å (C–C–C 128 to 129°)", "C2, C4, C5, C6, C8 and C9": "3 H at 1.09 Å and 1 Si at 1.87 Å", "C3 and C7": "1 C at 1.34 to 1.35 Å, 1 Si at 1.87 to 1.88 Å (C–C–Si 124 to 126°) and 1 I at 2.12 to 2.13 Å", "H1, H2, H3, H4, H5, H6, H7, H8, H9, H10, H11, H12, H13, H14, H15, H16, H17, H18, H19 and H20": "1 C at 1.09 Å", "I1 and I2": "1 C at 2.12 to 2.13 Å"}, "lowest_mixture_of_other_formulas": [{"formula": "CH4", "space_group": "I-43m", "share_of_atoms": 0.735, "formation_energy_eV_per_atom": -0.258, "structure_is_from": "the Materials Project"}, {"formula": "C", "share_of_atoms": 0.103}, {"formula": "SiC", "space_group": "P6_3mc", "share_of_atoms": 0.088, "formation_energy_eV_per_atom": -0.324, "structure_is_from": "the Materials Project"}, {"formula": "SiI4", "space_group": "Pa-3", "share_of_atoms": 0.073, "formation_energy_eV_per_atom": -0.4, "structure_is_from": "the Materials Project"}], "energy_above_that_mixture_meV_per_atom": 131}, "structure": {"cell": {"a": 6.25, "b": 11.264, "c": 11.465, "alpha": 102.39, "beta": 90.62, "gamma": 91.29}, "sites": [["Si", "2i", 0.036, 0.1329, 0.3092], ["Si", "2i", 0.2551, 0.632, 0.2745], ["C", "2i", 0.0156, 0.9833, 0.9367], ["C", "2i", 0.04, 0.3823, 0.7048], ["C", "2i", 0.107, 0.0907, 0.147], ["C", "2i", 0.0977, 0.7168, 0.6598], ["C", "2i", 0.1533, 0.9891, 0.6637], ["C", "2i", 0.28, 0.1459, 0.407], ["C", "2i", 0.3161, 0.5906, 0.1115], ["C", "2i", 0.3501, 0.793, 0.33], ["C", "2i", 0.3979, 0.5254, 0.3512], ["C", "2i", 0.4709, 0.5162, 0.0616], ["H", "2i", -0.012, 0.6436, 0.6715], ["H", "2i", 0.0758, 0.3704, 0.6099], ["H", "2i", 0.0999, 0.4724, 0.7504], ["H", "2i", 0.084, 0.079, 0.69], ["H", "2i", 0.1284, 0.3153, 0.7408], ["H", "2i", 0.1582, 0.0227, 0.9044], ["H", "2i", 0.1516, 0.6957, 0.5673], ["H", "2i", 0.1931, 0.9748, 0.5692], ["H", "2i", 0.2329, 0.1702, 0.5005], ["H", "2i", 0.2373, 0.7171, 0.718], ["H", "2i", 0.303, 0.9899, 0.7141], ["H", "2i", 0.2766, 0.852, 0.2773], ["H", "2i", 0.3112, 0.8267, 0.4238], ["H", "2i", 0.3667, 0.0611, 0.3946], ["H", "2i", 0.3453, 0.5368, 0.4435], ["H", "2i", 0.3908, 0.217, 0.391], ["H", "2i", 0.3658, 0.4308, 0.3062], ["H", "2i", 0.4292, 0.4585, 0.6465], ["H", "2i", 0.4365, 0.5252, 0.8772], ["H", "2i", 0.4766, 0.1986, 0.6781], ["I", "2i", 0.1179, 0.6786, 0.0063], ["I", "2i", 0.3911, 0.1741, 0.0975]], "relaxed_in": "r²SCAN+rVV10", "before_relaxation": {"source": "a measured one from the Crystallography Open Database", "space_group": "P-1", "cell": {"a": 6.355, "b": 11.502, "c": 11.698, "alpha": 103.03, "beta": 90.56, "gamma": 90.99}, "sites": [["Si", "2i", 0.0266, 0.1345, 0.3045], ["Si", "2i", 0.2633, 0.6332, 0.272], ["C", "2i", 0.0181, 0.9831, 0.9373], ["C", "2i", 0.026, 0.3793, 0.7071], ["C", "2i", 0.0987, 0.0917, 0.1458], ["C", "2i", 0.1036, 0.7179, 0.6664], ["C", "2i", 0.1592, 0.9833, 0.668], ["C", "2i", 0.2655, 0.145, 0.4001], ["C", "2i", 0.3224, 0.5914, 0.1114], ["C", "2i", 0.3577, 0.7902, 0.3278], ["C", "2i", 0.403, 0.5306, 0.3476], ["C", "2i", 0.4715, 0.5166, 0.0613], ["H", "2i", 0.0034, 0.6567, 0.6796], ["H", "2i", 0.0544, 0.375, 0.6241], ["H", "2i", 0.0794, 0.4558, 0.7543], ["H", "2i", 0.0901, 0.0607, 0.6859], ["H", "2i", 0.0963, 0.3138, 0.732], ["H", "2i", 0.1391, 0.018, 0.9103], ["H", "2i", 0.1506, 0.6974, 0.5849], ["H", "2i", 0.2005, 0.9641, 0.5854], ["H", "2i", 0.2241, 0.163, 0.4826], ["H", "2i", 0.2252, 0.722, 0.7194], ["H", "2i", 0.2846, 0.987, 0.7182], ["H", "2i", 0.2858, 0.8422, 0.2848], ["H", "2i", 0.327, 0.8157, 0.4116], ["H", "2i", 0.3387, 0.0688, 0.3818], ["H", "2i", 0.3575, 0.5446, 0.4293], ["H", "2i", 0.3596, 0.2086, 0.3861], ["H", "2i", 0.3702, 0.4478, 0.3077], ["H", "2i", 0.4448, 0.4545, 0.6542], ["H", "2i", 0.4498, 0.5196, 0.8871], ["H", "2i", 0.4902, 0.2047, 0.6835], ["I", "2i", 0.1315, 0.6794, 0.0088], ["I", "2i", 0.3753, 0.1748, 0.0976]]}}, "measured": ["Measured at 155 K: a = 6.355 Å, b = 11.502 Å, c = 11.698 Å, α = 103.03°, β = 90.56° and γ = 90.99° (Bats et al., Acta Crystallographica E, 2008; COD 2220006). The relaxed volume is 5.4% smaller. In the measured cell, the relaxed fractional coordinates put every atom but H within 0.13 Å of its measured place, and every H within 0.27 Å. A measured place of H is often rough, above all where it was found with X-rays, which hardly see H and put it too near the atom that it is bonded to."], "notes_on_the_results": {"notes": ["DFT reaches this structure both by itself and after a learned potential has taken the relaxation's first steps. No distortion of lower symmetry was looked for, except any that an order of spins or orbitals brings, so the crystal may be unstable against one.", "Its volume ends 5% smaller than in the measured structure from which it began. The calculation leaves out thermal and zero-point expansion.", "The strongest bonds, judged by their lengths, form separate Si₂C₁₀H₂₀I₂ groups, and the shortest contact between those is H–H at 2.24 Å. Between atoms other than H it is C–C at 3.71 Å.", "The formation energy is relative to diamond Si, graphite, H₂ molecules and solid I₂.", "No moments survive from a start with parallel spins.", "The band gap is indirect, from the zone-boundary point k = (0.5, −0.5, 0.5) to the zone-boundary point k = (0.5, 0, 0). The least direct gap lies at the zone-boundary point k = (0.5, −0.5, 0). Here k is in the reciprocal axes of the conventional cell."]}, "run_times": {"relaxation_and_ground_state": ["The learned potential PET-MAD, first guess at the structure, which DFT may not use (68 atoms): 33 s on 4 vCPUs (Intel Xeon).", "r²SCAN+rVV10 single point, 3 runs (68 atoms, 12 k-points): from 10 s to 20 s (spin-polarised) on 16 vCPUs (AMD EPYC), summing to 46 s.", "r²SCAN+rVV10 relaxation, 3 runs (68 atoms): from 24 s (8 k-points, 10 steps) to 37 s (12 k-points, 11 steps) on 16 vCPUs (AMD EPYC), summing to 86 s.", "r²SCAN+rVV10 single point with band energies, 3 runs (68 atoms, 12 k-points): from 14 s (bands at 15 k-points) to 38 s (bands at 51 k-points) on 16 vCPUs (AMD EPYC), summing to 85 s.", "r²SCAN+rVV10+SOC single point with band energies (68 atoms, 12 k-points, bands at 13 k-points): 33 s on 16 vCPUs (AMD EPYC).", "Together these used 69 vCPU-minutes."]}}